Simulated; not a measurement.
{"formula": "MnIr2Al8", "space_group": "Immm", "property": "electric field gradients and quadrupole couplings", "method": {"name": "r²SCAN", "program": "dft", "known_error": "These runs use the DFT code's usual PAW data, as the ground state did."}, "notes": ["The gradients are for atoms at rest. Vzz is the tensor's principal value of largest size. A coupling is the size of eQVzz/h, for the isotope's tabulated quadrupole moment Q (Stone, IAEA, INDC(NDS)-0833, 2021). A site's number counts its element's sites in the structure's order.", "Spin–orbit coupling is left out, which can move the gradients at and beside Ir. In our tests it moved some heavy elements' by next to nothing, and Bi's in Bi₂Se₃ by over half.", "The gradients are those of the magnetic state, whose order, uneven filling of the orbitals or slight distortion can give a site a gradient or an asymmetry that the structure's symmetry forbids. Where it makes a site's atoms differ, the largest is given. An NQR line leaves out the hyperfine field of that order, which would split it.", "The remaining notes are on the crystal's structure and ground state.", "r²SCAN can give a metal moments that are too large, or that the real one lacks, and can choose the wrong order."], "caution": "Some of these results are doubtful; see the notes after them.", "values": {"sites": {"Mn": {"Vzz_1e21_V_per_m2": 2.33, "asymmetry": 0.15, "isotope": "55Mn", "quadrupole_coupling_size_MHz": 18.6, "highest_NQR_line_MHz": 5.55}, "Ir": {"Vzz_1e21_V_per_m2": -13.2, "asymmetry": 0.64, "Vzz_axis": "along b", "isotope": "191Ir", "quadrupole_coupling_size_MHz": 260, "highest_NQR_line_MHz": 138}, "Al1": {"Vzz_1e21_V_per_m2": -2.55, "asymmetry": 0.21, "isotope": "27Al", "quadrupole_coupling_size_MHz": 9.04, "highest_NQR_line_MHz": 2.69}, "Al2": {"Vzz_1e21_V_per_m2": 4.12, "asymmetry": 0.39, "isotope": "27Al", "quadrupole_coupling_size_MHz": 14.6, "highest_NQR_line_MHz": 4.26}, "Al3": {"Vzz_1e21_V_per_m2": 1.44, "asymmetry": 0.54, "isotope": "27Al", "quadrupole_coupling_size_MHz": 5.12, "highest_NQR_line_MHz": 1.46}}}, "structure": {"cell": {"a": 3.983, "b": 7.363, "c": 11.132}, "sites": [["Mn", "2a", 0, 0, 0], ["Ir", "4i", 0, 0, 0.3026], ["Al", "4h", 0, 0.1881, 0.5], ["Al", "4j", 0.5, 0, 0.148], ["Al", "8l", 0, 0.2768, 0.1585]], "relaxed_in": "r²SCAN", "starting_structure": "a calculated one from the Alexandria database"}, "ground_state": {"method": "r²SCAN", "program": "dft", "energy_above_hull_meV_per_atom": 29, "magnetic_order": "antiferromagnetic"}, "notes_on_the_results": {"notes": ["By Löwdin's projections in the DFT code, Ir's d orbitals hold 8.20 electrons, and dxy + dx²−y² − (dxz + dyz)/2 − dz² is −0.01, with z along the axis of Vzz. These counts move charge from anions to cations, so they compare only between sites with like neighbours, and to about 0.03 electron. A positive imbalance makes Vzz more positive, but uneven p orbitals, which aren't counted, often outweigh it.", "The gradient at Ir is less sure than the known error says.", "At Mn, Al1, Al2 and Al3, a coarser mesh of k-points may change the gradient by up to a quarter, or by 0.04 × 10²¹ V/m² where it is small."]}, "run_times": {"this_property": ["r²SCAN single point with electric field gradients (22 atoms, 576 k-points, spin-polarised): 1.9 min on 16 vCPUs (Intel Xeon).", "r²SCAN single point with electric field gradients on a coarser k-mesh as a check (22 atoms, 320 k-points, spin-polarised): 32 s on 16 vCPUs (Intel Xeon).", "r²SCAN single point (22 atoms, 320 k-points, spin-polarised): 56 s on 16 vCPUs (AMD EPYC).", "Together these used 54 vCPU-minutes."]}}